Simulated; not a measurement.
{"series": "CCCC(CF)O* → CCCC(C)O* + F*, on the clean faces of conductors", "what_changes": "the face", "about": "These values are gathered from the members' own records, and the series may have further members that aren't given here. A pair of members is compared in the methods that have both. The methods disagree on it if two put it in opposite orders, each by more than any stated margin, and it's otherwise too close to tell if one is within that margin. Signs are counted likewise. A percentage is null where the mean size is within the margin. Agreement between methods doesn't show that they're right.", "quantities": [{"quantity": "the reaction's energy, in eV", "methods_and_checks": ["Plane-wave PAW DFT. rev-vdW-DF2 made the structures and vibrations, from starts that learned potentials proposed, and r²SCAN+rVV10, optB88-vdW and RPBE are single points on those structures. optB88-vdW is close kin to rev-vdW-DF2, so their agreement shows little, and RPBE has no dispersion, so it binds large fragments too weakly. A star marks what is adsorbed. Each fragment is alone in its cell on a clean face, where a film that grows is crowded and rough. Energies are electronic, with no zero-point energy unless they say so. Against 9 binding energies of H, O and small molecules on Ru, Rh and Ir, derived from measurements, the mean absolute error was 0.33 eV (29% of the mean size) in rev-vdW-DF2, 0.49 (43%) in r²SCAN+rVV10, 0.33 (29%) in optB88-vdW and 0.29 (25%) in RPBE. In rev-vdW-DF2, all of them were too strong. RPBE's error is mostly that of NH₃ and two alkanes, which it binds too weakly or not at all. In rev-vdW-DF2, 7 differences between them of over 0.2 eV (0.61 on average) were 25% off, and 100% had the right sign. So rev-vdW-DF2 missed our pass mark (0.2 eV and 25%, with differences under 50% off and 85% right in sign). Trends between faces are barely tested. No measured case had a halogen, a precursor or a large ligand, or was on Mo or a compound."], "members": [{"member": "η₂-CuAl(001)", "note": "CCCC(CF)O* moves an atom of the slab by 1.28 Å, so it doesn't simply lie on the face as that was cut. CCCC(C)O* moves an atom of the slab by 0.96 Å, so it doesn't simply lie on the face as that was cut.", "rev-vdW-DF2": -2.14, "r²SCAN+rVV10": -2.3, "optB88-vdW": -2.15, "RPBE": -2.06}, {"member": "θ-CuAl₂(001)", "note": "CCCC(CF)O* moves an atom of the slab by 1.03 Å, so it doesn't simply lie on the face as that was cut. CCCC(C)O* moves an atom of the slab by 0.77 Å, so it doesn't simply lie on the face as that was cut.", "rev-vdW-DF2": -2.14, "r²SCAN+rVV10": -2.01, "optB88-vdW": -2.2, "RPBE": -2.2}, {"member": "θ-CuAl₂(101)", "note": "CCCC(CF)O* moves an atom of the slab by 1.33 Å, so it doesn't simply lie on the face as that was cut.", "rev-vdW-DF2": -1.83, "r²SCAN+rVV10": -2.12, "optB88-vdW": -1.82, "RPBE": -1.86}], "agreement": {"margin": 0.05, "all methods but RPBE": {"on_each_member's_sign": {"agree": 3, "disagree": 0}, "on_each_pair's_order": {"agree": 1, "disagree": 1, "too_close_to_tell": 1}}, "all methods": {"on_each_member's_sign": {"agree": 3, "disagree": 0}, "on_each_pair's_order": {"agree": 1, "disagree": 2}}, "r²SCAN+rVV10 against rev-vdW-DF2": {"on_each_member's_sign": {"agree": 3, "disagree": 0}, "on_each_pair's_order": {"agree": 1, "disagree": 1, "too_close_to_tell": 1}, "mean_difference": -0.107, "mean_absolute_difference_as_percent_of_the_mean_size": 9.5, "mean_absolute_difference_in_changes_between_members_as_percent_of_their_mean_size": 135.5}, "optB88-vdW against rev-vdW-DF2": {"on_each_member's_sign": {"agree": 3, "disagree": 0}, "on_each_pair's_order": {"agree": 2, "disagree": 0, "too_close_to_tell": 1}, "mean_difference": -0.02, "mean_absolute_difference_as_percent_of_the_mean_size": 1.3, "mean_absolute_difference_in_changes_between_members_as_percent_of_their_mean_size": 22.6}, "RPBE against rev-vdW-DF2": {"on_each_member's_sign": {"agree": 3, "disagree": 0}, "on_each_pair's_order": {"agree": 2, "disagree": 0, "too_close_to_tell": 1}, "mean_difference": -0.00333, "mean_absolute_difference_as_percent_of_the_mean_size": 2.8, "mean_absolute_difference_in_changes_between_members_as_percent_of_their_mean_size": 45.2}}}, {"quantity": "the barrier, as the rise from the reactants to the highest of them, the top and the products, in eV", "methods_and_checks": ["Plane-wave PAW DFT. rev-vdW-DF2 made the structures and vibrations, from starts that learned potentials proposed, and r²SCAN+rVV10, optB88-vdW and RPBE are single points on those structures. optB88-vdW is close kin to rev-vdW-DF2, so their agreement shows little, and RPBE has no dispersion, so it binds large fragments too weakly. A star marks what is adsorbed. Each fragment is alone in its cell on a clean face, where a film that grows is crowded and rough. Energies are electronic, with no zero-point energy unless they say so. Against 15 barriers of small molecules on Ru, Rh, Ir and NiAl, derived from measurements (three are those of functionals that match molecular beams, one of them RPBE), the mean absolute error was 0.41 eV (46% of the mean size) in rev-vdW-DF2, 0.50 (55%) in r²SCAN+rVV10, 0.35 (39%) in optB88-vdW and 0.16 (18%) in RPBE. On average rev-vdW-DF2 put the 7 from the gas 0.56 eV (77%) too low, the 5 splittings on the surface 0.29 eV (31%) too low and the 3 recombinations 0.28 eV (22%) too high. In rev-vdW-DF2, 29 differences between them of over 0.2 eV (0.87 on average) were 58% off, and 86% had the right sign. So rev-vdW-DF2 missed our pass mark (0.2 eV and 25%, with differences under 50% off and 85% right in sign). RPBE met it. Trends between faces are barely tested. No measured case had a halogen, a precursor or a large ligand, or was on Mo or a silicide."], "members": [{"member": "η₂-CuAl(001)", "note": "CCCC(CF)O* moves an atom of the slab by 1.28 Å, so it doesn't simply lie on the face as that was cut. CCCC(C)O* moves an atom of the slab by 0.96 Å, so it doesn't simply lie on the face as that was cut.", "rev-vdW-DF2": 0.39, "r²SCAN+rVV10": 0.13, "optB88-vdW": 0.44, "RPBE": 0.43}, {"member": "θ-CuAl₂(001)", "note": "CCCC(CF)O* moves an atom of the slab by 1.03 Å, so it doesn't simply lie on the face as that was cut. CCCC(C)O* moves an atom of the slab by 0.77 Å, so it doesn't simply lie on the face as that was cut. The top moves an atom of the slab by 1.0 Å, so it doesn't simply lie on the face as that was cut.", "rev-vdW-DF2": 0.05, "r²SCAN+rVV10": 0.08, "optB88-vdW": 0.02, "RPBE": 0.04}, {"member": "θ-CuAl₂(101)", "note": "On the lowest proposed path DFT found no saddle, and its start relaxed straight to the products. CCCC(CF)O* moves an atom of the slab by 1.33 Å, so it doesn't simply lie on the face as that was cut. The minimum just after the top lies 0.24 eV below the products apart, so the way back from there is that much higher. ", "rev-vdW-DF2": 0.69, "r²SCAN+rVV10": 0.52, "optB88-vdW": 0.78, "RPBE": 0.67}], "agreement": {"margin": 0.05, "all methods but RPBE": {"on_each_member's_sign": {"agree": 2, "disagree": 0, "too_close_to_tell": 1}, "on_each_pair's_order": {"agree": 2, "disagree": 0, "too_close_to_tell": 1}}, "all methods": {"on_each_member's_sign": {"agree": 2, "disagree": 0, "too_close_to_tell": 1}, "on_each_pair's_order": {"agree": 2, "disagree": 0, "too_close_to_tell": 1}}, "r²SCAN+rVV10 against rev-vdW-DF2": {"on_each_member's_sign": {"agree": 2, "disagree": 0, "too_close_to_tell": 1}, "on_each_pair's_order": {"agree": 2, "disagree": 0, "too_close_to_tell": 1}, "mean_difference": -0.133, "mean_absolute_difference_as_percent_of_the_mean_size": 40.7, "mean_absolute_difference_in_changes_between_members_as_percent_of_their_mean_size": 45.3}, "optB88-vdW against rev-vdW-DF2": {"on_each_member's_sign": {"agree": 2, "disagree": 0, "too_close_to_tell": 1}, "on_each_pair's_order": {"agree": 3, "disagree": 0}, "mean_difference": 0.0367, "mean_absolute_difference_as_percent_of_the_mean_size": 15.0, "mean_absolute_difference_in_changes_between_members_as_percent_of_their_mean_size": 18.8}, "RPBE against rev-vdW-DF2": {"on_each_member's_sign": {"agree": 2, "disagree": 0, "too_close_to_tell": 1}, "on_each_pair's_order": {"agree": 3, "disagree": 0}, "mean_difference": 0.00333, "mean_absolute_difference_as_percent_of_the_mean_size": 6.2, "mean_absolute_difference_in_changes_between_members_as_percent_of_their_mean_size": 9.4}}}]}